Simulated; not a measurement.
{"series": "A free film of β (C2/m) Ga2O3 with (100) faces, 6 layers of cations thick, at its crystal's own lattice, bare", "what_changes": "the cell, in which a larger one allows more reconstructions", "about": "These values are gathered from the members' own records, and the series may have further members that aren't given here. A pair of members is compared in the methods that have both. The methods disagree on it if two put it in opposite orders, each by more than any stated margin, and it's otherwise too close to tell if one is within that margin. Signs are counted likewise. A percentage is null where the mean size is within the margin. Agreement between methods doesn't show that they're right.", "quantities": [{"quantity": "the mean surface energy of its two faces, in J/m²", "methods_and_checks": ["Single points, in VASP unless another code is named, on r²SCAN+rVV10 structures that the learned potential PET-MAD searched, at 0 K with static nuclei. One-shot HSE06 is HSE06's energy and levels on r²SCAN+rVV10's orbitals, without self-consistency. r²SCAN+rVV10's bare surface energies, as means over Wulff shapes, against 17 measured on oxides, nearly all by calorimetry on powders: 28% off on average (our mark is 25%), and 7 are too large in size; the changes between them are 79% off (mark 50%), and 37 of 49 go the right way. This missed our marks. The measurements disagree too: monoclinic ZrO2 has 3.45 J/m² by its heat of solution (Radha et al., 2009), and 1.93 by that of adsorbing water (Drazin and Castro, 2015). r²SCAN+rVV10's shifts of the outer atoms, against 18 from diffraction on TiO2, Al2O3, MgO and ZnO: 64% off on average (our mark is 40%), and 12 are too large in size; 16 of 18 have the right sign. This missed our marks. A search with twice the effort, from another seed, found a lower form, by over 0.02 J/m², in 0 of 40 bare films that keep their phase. The largest gain was 0.00 J/m², or 0% of their mean surface energy. The records give the forms so found, but a film with no such start may have missed as much."], "members": [{"member": "1×1", "r²SCAN+rVV10": 0.889, "r²SCAN": 0.673, "PBEsol": 0.59, "LDA": 0.774, "one-shot HSE06": 0.538, "PBEsol in Quantum ESPRESSO": 0.601}, {"member": "2×1", "r²SCAN+rVV10": 0.89, "r²SCAN": 0.675, "PBEsol": 0.591, "LDA": 0.775, "one-shot HSE06": 0.54}], "agreement": {"margin": 0.02, "all methods": {"on_each_member's_sign": {"agree": 2, "disagree": 0}, "on_each_pair's_order": {"agree": 0, "disagree": 0, "too_close_to_tell": 1}}, "r²SCAN against r²SCAN+rVV10": {"on_each_member's_sign": {"agree": 2, "disagree": 0}, "on_each_pair's_order": {"agree": 0, "disagree": 0, "too_close_to_tell": 1}, "mean_difference": -0.215, "mean_absolute_difference_as_percent_of_the_mean_size": 24.2, "mean_absolute_difference_in_changes_between_members_as_percent_of_their_mean_size": null}, "PBEsol against r²SCAN+rVV10": {"on_each_member's_sign": {"agree": 2, "disagree": 0}, "on_each_pair's_order": {"agree": 0, "disagree": 0, "too_close_to_tell": 1}, "mean_difference": -0.299, "mean_absolute_difference_as_percent_of_the_mean_size": 33.6, "mean_absolute_difference_in_changes_between_members_as_percent_of_their_mean_size": null}, "LDA against r²SCAN+rVV10": {"on_each_member's_sign": {"agree": 2, "disagree": 0}, "on_each_pair's_order": {"agree": 0, "disagree": 0, "too_close_to_tell": 1}, "mean_difference": -0.115, "mean_absolute_difference_as_percent_of_the_mean_size": 12.9, "mean_absolute_difference_in_changes_between_members_as_percent_of_their_mean_size": null}, "one-shot HSE06 against r²SCAN+rVV10": {"on_each_member's_sign": {"agree": 2, "disagree": 0}, "on_each_pair's_order": {"agree": 0, "disagree": 0, "too_close_to_tell": 1}, "mean_difference": -0.35, "mean_absolute_difference_as_percent_of_the_mean_size": 39.4, "mean_absolute_difference_in_changes_between_members_as_percent_of_their_mean_size": null}}}, {"quantity": "the film's energy over the compound's usual crystal, in meV per cation", "methods_and_checks": ["Single points, in VASP unless another code is named, on r²SCAN+rVV10 structures that the learned potential PET-MAD searched, at 0 K with static nuclei. One-shot HSE06 is HSE06's energy and levels on r²SCAN+rVV10's orbitals, without self-consistency. r²SCAN+rVV10's bare surface energies, as means over Wulff shapes, against 17 measured on oxides, nearly all by calorimetry on powders: 28% off on average (our mark is 25%), and 7 are too large in size; the changes between them are 79% off (mark 50%), and 37 of 49 go the right way. This missed our marks. The measurements disagree too: monoclinic ZrO2 has 3.45 J/m² by its heat of solution (Radha et al., 2009), and 1.93 by that of adsorbing water (Drazin and Castro, 2015). r²SCAN+rVV10's shifts of the outer atoms, against 18 from diffraction on TiO2, Al2O3, MgO and ZnO: 64% off on average (our mark is 40%), and 12 are too large in size; 16 of 18 have the right sign. This missed our marks. A search with twice the effort, from another seed, found a lower form, by over 0.02 J/m², in 0 of 40 bare films that keep their phase. The largest gain was 0.00 J/m², or 0% of their mean surface energy. The records give the forms so found, but a film with no such start may have missed as much."], "members": [{"member": "1×1", "r²SCAN+rVV10": 163.5, "r²SCAN": 123.9, "PBEsol": 108.5, "LDA": 142.4, "one-shot HSE06": 98.9}, {"member": "2×1", "r²SCAN+rVV10": 163.7, "r²SCAN": 124.2, "PBEsol": 108.8, "LDA": 142.5, "one-shot HSE06": 99.3}], "agreement": {"margin": 3.0, "all methods": {"on_each_member's_sign": {"agree": 2, "disagree": 0}, "on_each_pair's_order": {"agree": 0, "disagree": 0, "too_close_to_tell": 1}}, "r²SCAN against r²SCAN+rVV10": {"on_each_member's_sign": {"agree": 2, "disagree": 0}, "on_each_pair's_order": {"agree": 0, "disagree": 0, "too_close_to_tell": 1}, "mean_difference": -39.5, "mean_absolute_difference_as_percent_of_the_mean_size": 24.2, "mean_absolute_difference_in_changes_between_members_as_percent_of_their_mean_size": null}, "PBEsol against r²SCAN+rVV10": {"on_each_member's_sign": {"agree": 2, "disagree": 0}, "on_each_pair's_order": {"agree": 0, "disagree": 0, "too_close_to_tell": 1}, "mean_difference": -54.9, "mean_absolute_difference_as_percent_of_the_mean_size": 33.6, "mean_absolute_difference_in_changes_between_members_as_percent_of_their_mean_size": null}, "LDA against r²SCAN+rVV10": {"on_each_member's_sign": {"agree": 2, "disagree": 0}, "on_each_pair's_order": {"agree": 0, "disagree": 0, "too_close_to_tell": 1}, "mean_difference": -21.1, "mean_absolute_difference_as_percent_of_the_mean_size": 12.9, "mean_absolute_difference_in_changes_between_members_as_percent_of_their_mean_size": null}, "one-shot HSE06 against r²SCAN+rVV10": {"on_each_member's_sign": {"agree": 2, "disagree": 0}, "on_each_pair's_order": {"agree": 0, "disagree": 0, "too_close_to_tell": 1}, "mean_difference": -64.5, "mean_absolute_difference_as_percent_of_the_mean_size": 39.4, "mean_absolute_difference_in_changes_between_members_as_percent_of_their_mean_size": null}}}, {"quantity": "the film's gap, in eV", "methods_and_checks": ["Single points, in VASP unless another code is named, on r²SCAN+rVV10 structures that the learned potential PET-MAD searched, at 0 K with static nuclei. One-shot HSE06 is HSE06's energy and levels on r²SCAN+rVV10's orbitals, without self-consistency. The crystals' ionisation energies in HSE06, one-shot or self-consistent, against 9 from photoemission on oxides and GaN: 7% off on average (our mark is 10%), and 3 are too large in size; the changes between them are 71% off (mark 50%), and 24 of 27 go the right way. This missed our marks. A search with twice the effort, from another seed, found a lower form, by over 0.02 J/m², in 0 of 40 bare films that keep their phase. The largest gain was 0.00 J/m², or 0% of their mean surface energy. The records give the forms so found, but a film with no such start may have missed as much. One-shot gaps are wider than self-consistent ones by 10% in TiO2, 32% in CeO2, and within 5% of them in our other compounds that had both."], "members": [{"member": "1×1", "r²SCAN+rVV10": 2.9, "one-shot HSE06": 4.05}, {"member": "2×1", "r²SCAN+rVV10": 2.9, "one-shot HSE06": 4.05}], "agreement": {"margin": 0.05, "one-shot HSE06 against r²SCAN+rVV10": {"on_each_member's_sign": {"agree": 2, "disagree": 0}, "on_each_pair's_order": {"agree": 0, "disagree": 0, "too_close_to_tell": 1}, "mean_difference": 1.15, "mean_absolute_difference_as_percent_of_the_mean_size": 39.7, "mean_absolute_difference_in_changes_between_members_as_percent_of_their_mean_size": null}}}, {"quantity": "the crystal's ionisation energy through the film's faces, as their mean, in eV", "methods_and_checks": ["Single points, in VASP unless another code is named, on r²SCAN+rVV10 structures that the learned potential PET-MAD searched, at 0 K with static nuclei. One-shot HSE06 is HSE06's energy and levels on r²SCAN+rVV10's orbitals, without self-consistency. The crystals' ionisation energies in HSE06, one-shot or self-consistent, against 9 from photoemission on oxides and GaN: 7% off on average (our mark is 10%), and 3 are too large in size; the changes between them are 71% off (mark 50%), and 24 of 27 go the right way. This missed our marks. A search with twice the effort, from another seed, found a lower form, by over 0.02 J/m², in 0 of 40 bare films that keep their phase. The largest gain was 0.00 J/m², or 0% of their mean surface energy. The records give the forms so found, but a film with no such start may have missed as much. One-shot gaps are wider than self-consistent ones by 10% in TiO2, 32% in CeO2, and within 5% of them in our other compounds that had both."], "members": [{"member": "1×1", "r²SCAN+rVV10": 7.33, "one-shot HSE06": 8.18}, {"member": "2×1", "r²SCAN+rVV10": 7.33, "one-shot HSE06": 8.17}], "agreement": {"margin": 0.05, "one-shot HSE06 against r²SCAN+rVV10": {"on_each_member's_sign": {"agree": 2, "disagree": 0}, "on_each_pair's_order": {"agree": 0, "disagree": 0, "too_close_to_tell": 1}, "mean_difference": 0.845, "mean_absolute_difference_as_percent_of_the_mean_size": 11.5, "mean_absolute_difference_in_changes_between_members_as_percent_of_their_mean_size": null}}}, {"quantity": "the mean surface stress, in N/m", "methods_and_checks": ["Single points, in VASP unless another code is named, on r²SCAN+rVV10 structures that the learned potential PET-MAD searched, at 0 K with static nuclei. One-shot HSE06 is HSE06's energy and levels on r²SCAN+rVV10's orbitals, without self-consistency. It hasn't been checked against measurements. A search with twice the effort, from another seed, found a lower form, by over 0.02 J/m², in 0 of 40 bare films that keep their phase. The largest gain was 0.00 J/m², or 0% of their mean surface energy. The records give the forms so found, but a film with no such start may have missed as much."], "members": [{"member": "1×1", "r²SCAN+rVV10": 2.43}, {"member": "2×1", "r²SCAN+rVV10": 2.42}]}]}